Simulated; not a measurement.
{"formula": "Ti2NiIr2AgAl2", "space_group": "P-4m2", "property": "magnetic ground state among collinear orders", "method": {"name": "r²SCAN", "program": "dft", "known_error": "On metals of V to Ni other than oxides and halides in our tests, it told rightly whether a magnet has a net moment or is an antiferromagnet in 82 of 96, made strong magnets' net moments 14% too large on average, and gave moments to 13 of 22 that have no magnetic order. Its competing phases and elements may have used any of our builds. Put on one zero, their energies agreed within 0.13 meV per atom in nine of ten, but about one magnetic run in fifty ended in another state."}, "notes": ["The moments are spins alone, and a site's is that within a sphere whose radius is about 0.4 of its atom's shortest bond.", "The values with spin–orbit coupling rest on a further run, with no atom moved and the spins started along c. All the others leave it out.", "Plain r²SCAN's moments in the antiferromagnetic metals that we tested were about right where the measured ones are large, but 1 to 2 μB too high where those are about 2 μB or less. Plain r²SCAN also gives moments, small or large, to many metals that have no magnetic order."], "caution": "Some of these results are doubtful; see the notes after them.", "structure": {"cell": {"a": 4.309, "c": 6.198}, "sites": [["Ti", "2g", 0, 0.5, 0.2399], ["Ni", "1a", 0, 0, 0], ["Ir", "1b", 0.5, 0.5, 0], ["Ir", "1d", 0, 0, 0.5], ["Ag", "1c", 0.5, 0.5, 0.5], ["Al", "2g", 0, 0.5, 0.757]], "relaxed_in": "r²SCAN", "starting_structure": "a calculated one from the Open Quantum Materials Database"}, "values": {"magnetic_order": "antiferromagnetic", "kind_of_order_is_decided_in_this_method": true, "net_moment_μB_per_formula_unit": 0.0, "site_moments_μB": {"Ti": [0.07, -0.07, 0.0], "Ni": [0.76, -0.76]}, "with_spin_orbit": {"sizes_of_spin_moments_μB": {"Ni": 0.75}}, "without_it_on_the_same_k_points": {"sizes_of_spin_moments_μB": {"Ni": 0.75}}, "list_of_orders": [{"order": "the ground state's order (spins opposed in half of the Ni–Ni pairs at 4.31 Å and all at 6.20 Å)", "energy_meV_per_magnetic_atom": -79}, {"order": "spins opposed in half of the Ni–Ni pairs at 4.31 Å and none at 6.20 Å", "energy_meV_per_magnetic_atom": -46}, {"order": "spins opposed in none of the Ni–Ni pairs at 4.31 Å and all at 6.20 Å", "energy_meV_per_magnetic_atom": -14.6}, {"order": "spins opposed in all of the Ni–Ni pairs at 4.31 Å and all at 6.20 Å (0.5 μB on Ni)", "energy_meV_per_magnetic_atom": -9.4}, {"order": "parallel spins (0.3 μB on Ni)", "energy_meV_per_magnetic_atom": 0}]}, "ground_state": {"method": "r²SCAN", "program": "dft", "energy_above_hull_meV_per_atom": 104}, "notes_on_the_results": {"notes": ["By their coarse meshes of k-points, the list's energies can be several meV off.", "Spins are opposed in half of the Ni–Ni pairs at 4.31 Å and in all at 6.09 Å. The spins form alternating (101) layers, 3.5 Å apart.", "This is the lowest state found from 14 collinear starts. The list's distances and energies, per Ni, are from rougher runs with fewer k-points, on one structure close to the final one. With the two compared states relaxed and with the full k-points, this state lies 83 meV per Ni below parallel spins. The list leaves out further states, from +2.0 up."]}}